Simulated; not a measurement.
{"property": "adsorption energy", "adsorbate": "WCl6", "adsorbate_name": "tungsten hexachloride", "adsorbate_formula": "Cl6W", "surface": "bare TiN(100)", "series": ["Adsorption of compounds of W on bare TiN(100), changing the ligands", "Adsorption of WCl6 on the metals, nitrides and oxides that meet in selective deposition, changing the surface"], "definition": "The energy of the slab with one adsorbate, less those of the relaxed clean slab and the free adsorbate, so that a negative one means binding. It has no zero-point, thermal or spin–orbit term.", "method": "Plane-wave PAW DFT, with a dipole correction and Gaussian smearing of 0.2 eV, extrapolated to none. r²SCAN+rVV10 relaxed the slabs at a cutoff of 570 eV with a shifted 2×2 mesh, and their energies are single points with a Γ-centred 3×3 mesh. rev-vdW-DF2 and vdW-DF2 each relaxed the lowest structure and its references again, with no search of its own (so a looser form may be lower in it) and with the slab scaled to its own lattice, at 510 eV (570 for vdW-DF2). The free adsorbate is in a box, at Γ with 0.01 eV of smearing. The DFT code's cutoffs are the middle of a smooth edge, and its single points have its search for lower electronic states. Its runs with the adsorbate are spin-polarised, with a free moment.", "slab": "The slab was cut from the bulk crystal, with 4 atomic layers. The lowest 2 are held at the bulk's places. Its cell has 52 Ti and 52 N, and one adsorbate on one side, which is 0.86 per nm².", "search": "The learned potential PET-MAD with D3 and another learned potential proposed poses from 240 starts and 48 further moves. DFT took a few steps in 8 trials, and went on to relax 4. The search was for the whole molecule, and didn't look for its reactions, whose products may lie much lower. Starts were put in contact, so a barrier may lie between the gas and a structure here.", "known_errors": "Against 5 measured energies of small molecules on RuO₂, IrO₂ and TiN, r²SCAN+rVV10 failed our check. It missed them by 0.47 eV on average (41% of their mean), mostly binding too strongly. The other methods' errors in the energies were 31% in rev-vdW-DF2, 17% in vdW-DF2 and 36% in RPBE. None of those adsorbates had Cl or W. Against the RPA on its own structures, on Cu, Ru, Mo and TiN, r²SCAN+rVV10 bound molecules more strongly by 0.42 eV on average (44%, in 38 cases), and atoms and radicals by 0.45 eV (12%, in 17). rev-vdW-DF2 did so by 21% and 13%. In 70 random cases, two searches that were at least as thorough as this one differed by over 0.05 eV in five (by up to 1.2 eV, or about 50%), and in a sixth only one of them found a minimum with the molecule whole. So a lower structure is missed in a few per cent or more. In 25 cases, 1.3 to 2 times the area moved the energy by 0.02 eV on average (1%), and 0.19 at most. On ten metallic faces two more held layers moved CO's and O's energies by 0.06 eV on average (2%), and by 0.13 at most. ", "adsorption_energy_eV": {"r²SCAN+rVV10": -4.71, "rev-vdW-DF2": -3.63, "vdW-DF2": -3.66}, "lower_product_from_another_start": {"about": "So in r²SCAN+rVV10 the whole adsorbate is at best metastable. The barrier to this wasn't calculated and may be high, and other products may lie lower.", "spin": "Unlike the main structure, this one was calculated without spin, and wasn't tested for a magnetic state.", "binding": "It is split into Cl4W (bonded to the surface's N and Ti) and 2 × Cl (bonded to the surface's Ti). Within the adsorbate 2 W–Cl bonds opened.", "energy_from_the_same_zero_eV": {"r²SCAN+rVV10": -7.0, "rev-vdW-DF2": -6.03, "vdW-DF2": -5.72}}, "log10_of_the_desorption_rate_per_s": {"about": "Only an estimate, which takes the binding energy for the barrier. Its prefactor of 1e16 per second is assumed, and could be off by two or three powers of ten. Each 0.1 eV of error in the energy is about another, and r²SCAN+rVV10 mostly binds too strongly, so the true rate is probably higher, and may lie outside the range. A reaction may come first.", "150 °C": {"r²SCAN+rVV10": -40, "range_over_the_functionals": [-40, -27]}, "300 °C": {"r²SCAN+rVV10": -25, "range_over_the_functionals": [-25, -16]}}, "in_r²SCAN+rVV10": {"geometry": {"about": "A bond here is a distance within 0.4 Å of the sum of two covalent radii, or 0.3 Å with H.", "binding": "4 of its Cl are each bonded to 1 Ti of the surface.", "bonds_to_the_surface": {"adsorbate Cl (which had bonds to 1 W) to surface Ti (which had 5 N among its neighbours)": {"ang": [2.5, 2.5, 2.5, 2.5], "bond_index_ICOBI": [0.39, 0.39, 0.39, 0.39]}}, "height_of_its_lowest_Cl_over_the_outermost_N_and_Ti_ang": 2.54, "its_most_changed_bonds_free_and_adsorbed_ang": {"W–Cl": [[2.291, 2.485], [2.291, 2.485], [2.291, 2.484], [2.291, 2.484]]}, "largest_move_in_the_slab_but_for_H_ang": {"Ti": 0.12}, "shortest_distance_to_its_periodic_images_ang": 6.44}, "parts_of_the_energy_eV": {"straining_the_slab": 0.69, "straining_the_adsorbate": 1.79, "between_its_periodic_images_without_the_slab": 0.0, "joining_the_two_in_those_shapes": -7.19}, "rVV10's_term_within_the_whole_eV": -0.67, "bader_charges_e": {"net_on_the_adsorbate's_atoms": -1.51, "at_its_closest_bonds_before_and_after": {"adsorbate Cl (which had bonds to 1 W)": [-0.42, -0.62], "surface Ti (which had 5 N among its neighbours)": [1.84, 1.91]}}, "dipole_of_the_free_adsorbate_debye": 0.0, "work_function_clean_and_covered_eV": [2.78, 5.08], "d_band_centre_of_the_clean_site_from_the_fermi_level_eV": {"Ti": 0.83}, "moments_muB": {"free_adsorbate": 0.0, "clean_slab": 0.0, "slab_with_the_adsorbate": 2.06, "of_which_on_the_adsorbate_by_hirshfeld": 1.93}, "other_relaxed_structures": [{"binding": "3 of its Cl are each bonded to 1 Ti of the surface.", "closest_bonds": ["adsorbate Cl (which had bonds to 1 W) to surface Ti (which had 5 N among its neighbours), 2.52 Å", "adsorbate Cl (which had bonds to 1 W) to surface Ti (which had 5 N among its neighbours), 2.52 Å"], "spin": "Unlike the main structure, this one was calculated without spin, and wasn't tested for a magnetic state."}, {"binding": "4 of its Cl are each bonded to 1 Ti of the surface; its W is bonded to 1 Ti of the surface.", "closest_bonds": ["adsorbate Cl (which had bonds to 1 W) to surface Ti (which had 5 N among its neighbours), 2.52 Å", "adsorbate Cl (which had bonds to 1 W) to surface Ti (which had 5 N among its neighbours), 2.52 Å"], "spin": "Unlike the main structure, this one was calculated without spin, and wasn't tested for a magnetic state.", "energy_from_the_same_zero_eV": -3.36}], "structure": {"about": "In Å, from the slab's nearest atom, with z along the outward normal.", "cell_ang": [[10.77, 0.0, 0.0], [0.0, 10.77, 0.0], [0.0, 0.0, 27.0]], "adsorbate": ["W 0.41 -2.08 3.59", "Cl 0.83 -4.27 2.50", "Cl -0.89 -1.21 5.27", "Cl 1.71 -2.95 5.27", "Cl -1.77 -2.53 2.50", "Cl 2.59 -1.63 2.50", "Cl -0.01 0.11 2.50"], "nearest_atoms_of_the_slab": ["Ti 0.00 0.00 0.00", "Ti 0.82 -4.15 0.00", "Ti -1.67 -2.49 0.00", "Ti 2.49 -1.66 0.00", "N -0.42 2.08 0.00", "N -3.75 -2.91 0.00", "N 1.24 -6.23 0.00", "N 4.57 -1.25 0.00", "N 2.08 0.43 -0.03", "N -1.26 -4.58 -0.03", "N 2.91 -3.75 -0.03", "N -2.09 -0.41 -0.03", "N 0.41 -2.08 -0.01", "Ti 1.65 2.48 -0.12"]}}, "as_the_other_functionals_relaxed_it": {"rev-vdW-DF2": {"lattice_longer_by_percent": 0.1, "bond_from_its_Cl_to_Ti_ang": 2.51}, "vdW-DF2": {"lattice_longer_by_percent": 2.5, "bond_from_its_Cl_to_Ti_ang": 2.57}}, "orbital_levels_from_the_vacuum_eV": {"about": "An empty level within 1.2 eV of the vacuum is left out.", "r²SCAN+rVV10": {"free_adsorbate": {"highest_filled": -8.13, "lowest_empty": -5.73}}}, "runs_below": "They are those on the slab with its adsorbate, and any that ran out of memory. The references' had like inputs, and are left out with their warnings. The first steps were stopped after six on purpose, which the DFT code can call a failure.", "run_times": ["relaxations with a learned potential, and not DFT (111 atoms): 36 s on one shared H100.", "search for poses with the learned potential PET-MAD-S 1.6.0 and D3 (111 atoms): 549 s on 16 vCPUs (Intel Xeon).", "r²SCAN+rVV10 first steps from several poses in the DFT code, 3 runs (111 atoms): 267 to 1,342 s each on 8 vCPUs (AMD EPYC, Intel Xeon).", "r²SCAN+rVV10 relaxation, 2 runs (111 atoms): 104 to 288 s each on 8 vCPUs (AMD EPYC).", "r²SCAN+rVV10 single point, 4 runs (111 atoms): 178 to 1,105 s each on 16 vCPUs (AMD EPYC).", "run in the DFT code that needed more memory, 3 runs: 114 to 362 s each on 8 vCPUs (AMD EPYC).", "r²SCAN+rVV10 relaxation (111 atoms): 267 s on 16 vCPUs (AMD EPYC).", "run in the DFT code that needed more memory: 580 s on 16 vCPUs (AMD EPYC).", "r²SCAN+rVV10 single point (111 atoms): 922 s on 32 vCPUs (AMD EPYC).", "rev-vdW-DF2 relaxation, 2 runs (111 atoms): 116 to 332 s each on 8 vCPUs (AMD EPYC, Intel Xeon).", "rev-vdW-DF2 single point, 2 runs (111 atoms): 144 to 322 s each on 16 vCPUs (AMD EPYC, Intel Xeon).", "vdW-DF2 relaxation (111 atoms): 203 s on 16 vCPUs (Intel Xeon).", "vdW-DF2 single point (111 atoms): 222 s on 32 vCPUs (AMD EPYC).", "vdW-DF2 relaxation (111 atoms): 237 s on 8 vCPUs (AMD EPYC).", "vdW-DF2 single point (111 atoms): 69 s on 16 vCPUs (AMD EPYC)."]}